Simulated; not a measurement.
{"formula": "NaBS2", "space_group": "R-3c", "property": "point defect", "of": {"defect": "F on S's site", "site": ["S", "18e", 0.2354, 0, 0.25]}, "method": {"name": "r²SCAN supercell at one k-point, searched from several starting structures in PBEsol, corrected for its size, and set against HSE06's band edges", "program": "VASP 6.6.1, with our DFT code for the band edges and the permittivity, and pydefect 0.10.1 for the correction"}, "notes": ["Charges from +1 to −1 were calculated, in a supercell of 48 atoms whose images lie 10.0 Å apart. There, at one mean-value k-point, away from Γ, VASP relaxed twelve defect structures with PBEsol, and then, with r²SCAN, the best at each charge that the defect held. A relaxation stops, often at its first step in the second functional, once it is predicted to gain under 4 meV more in the first or 8 meV in the second, and that gain is counted. One that runs out of steps may have up to 50 meV left. The size correction (after Kumagai and Oba) uses a static permittivity of 7.4 to 9.5 by axis. Of two sites it is on the one that is lowest at a charge of +1, by 1.44 eV in PBEsol. Its other charges were started only there, and on another site its levels may differ.", "The remaining notes are on the crystal's structure and ground state.", "The gap in r²SCAN is typically 20 to 30% too narrow, by our tests."], "caution": "Some of these results are doubtful; see the notes after them.", "values": {"host_band_gap_eV": 3.5, "stable_charges": [1, 0, -1], "transition_levels": [{"charges": "+1/0", "above_valence_band_eV": 2.52, "below_conduction_band_eV": 0.98, "kind": "electron localised at the defect"}, {"charges": "0/-1", "above_valence_band_eV": null, "below_conduction_band_eV": null}], "formation_energy_with_fermi_level_at_valence_band_top_eV": {"+1": -0.52, "0": 2.0, "-1": 5.45}, "formation_energy_with_fermi_level_in_mid_gap_eV": 1.23, "growth_for_these_energies": {"favours_the_defect": "most", "chemical_potentials_from_elements_at_0_K_eV": {"F": -4.24, "S": -0.78}, "in_equilibrium_with": ["solid Na₃BS₃ from the Materials Project", "solid Na₃B₅S₉ from the Materials Project", "solid NaBF₄ from the Materials Project", "solid Na₄B₉S₉ (structure by analogy)"]}, "unpaired_electrons": {"+1": 0, "0": 1, "-1": 0}, "capture_of_a_carrier": {"charge_before": 0, "captures": "hole", "zero_phonon_line_eV": 2.52, "relaxation_energy_eV": 1.35, "mean_phonon_energy_meV": 61, "huang_rhys_factor": null, "classical_barrier_to_nonradiative_capture_eV": 0.25, "emission_peak_if_radiative_eV": 1.16, "emission_width_at_300_K_eV": 0.74}}, "structure": {"cell": {"a": 15.09, "c": 7.475}, "sites": [["Na", "18e", 0.4624, 0, 0.25], ["B", "18e", 0.1182, 0, 0.25], ["S", "18e", 0.2354, 0, 0.25], ["S", "18e", 0.8764, 0, 0.25]], "relaxed_in": "r²SCAN", "starting_structure": "a measured one from the Crystallography Open Database"}, "ground_state": {"method": "r²SCAN", "program": "our DFT code", "energy_above_hull_meV_per_atom": 3, "magnetic_order": "none"}, "notes_on_the_results": {"notes": ["Aligned by the mean electrostatic potential, HSE06's valence-band top lies 0.42 eV below r²SCAN's, and its conduction-band bottom 0.21 eV above r²SCAN's, whose gap is 2.87 eV with the supercell's settings. Unless it is said below, a deep level stays put while those edges move, so its depth changes by that edge's shift.", "At the level (+1/0) the electron is localised on a single B (one with 1 F and 2 S neighbours). Its energy is taken from the orbital that it fills, in the distorted cell with that orbital empty, since r²SCAN would spread it out, and moves with the conduction-band bottom from r²SCAN to HSE06. The level (0/−1) isn't settled, since if the localised electron comes out too deep, it comes out too near the conduction band. The crossing (+1/−1) doesn't depend on that, and lies 2.98 eV above the valence-band top.", "At a charge of +1, it has 1 B at 1.35 Å, where S had 1 B at 1.77 Å, and lies 0.5 Å off the site. At a charge of −1, it has 4 Na at 2.16 to 2.26 Å, where S had 1 B at 1.77 Å (of which 1 B is now 3.23 Å away), and lies 1.5 Å off the site, and one Na atom has moved 1.5 Å towards the defect's site. At a charge of 0 the defect has the localised electron. 51% of its orbital is on one B, with 11% on one F and 15% in all on two S nearby. The B's bond to F, of 1.35 Å, lengthens by 0.08 Å, and its 2 bonds to S, of 1.80 Å, lengthen by 0.06 Å. The B moves 0.31 Å out of the plane of those three.", "These energies put the crystal 3 meV per atom above its competing phases of other formulas, which is within the functional's error, so it is taken as level with them, which narrows the chemical potentials' range or fixes them.", "At a charge of 0 the defect can capture a hole from the valence-band top, which frees 2.52 eV. The atoms then move, by 5.3 amu^½ Å in mass-weighted distance, and give 1.35 eV to phonons, so the emission peaks at 1.16 eV. Of that relaxation, 0.25 eV is the correction for the cell's size, mostly for the ions' polarisation beyond it. The motion and its forces are only those within the cell. By the forces that set off that motion, the phonons' mean energy is 61 meV, and so the Huang–Rhys factor is 22. That makes the band 0.68 eV wide at half its height in the cold, and 0.74 eV at 300 K. The two states' parabolas cross 0.25 eV up, which is the classical barrier to capture without light. Any error in HSE06's gap passes into these energies. Stiff modes rule the phonons' mean energy, and far softer ones the atoms' motion, so that Huang–Rhys factor can't be trusted. In our tests in GaN, this method's emission peaks were 0.15 to 0.9 eV too low.", "These numbers aren't settled, and are only for information. Counted from the valence-band top, the runs put the level (0/−1) at 3.45 eV.", "F₂ is taken as no richer than at 1000 K and 1 bar, and all else is at 0 K. With the Fermi level less than 0.52 eV above the valence-band top its energy is below zero, so it would form until it had pushed the Fermi level back.", "Only the nearest neighbours are listed, so longer bonds may be left out. HSE06 often makes so wide a gap too narrow, by a few tenths of an eV or, in the widest, by over 2 eV, so levels may lie further from one edge or both than is given, and one just inside the true gap may be missed. The edges' error also passes into the formation energies of charged states, and of those with a shallow or localised carrier."], "on_the_method": {"known_error": "Twenty donors' levels were 0.15 eV from measured ones on average, but the seven deeper than 0.1 eV were 0.4 off and the worst 1.4; formation energies were 0.5 eV off for Schottky and Frenkel pairs, nearly all in halides, and a like calculation of neutral oxygen vacancies was 0.8 eV off."}}, "run_times": {"this_property": ["Our DFT code, r²SCAN single point (24 atoms, 3×3×3 k-mesh): 10 s on 4 vCPUs (Intel Xeon).", "Our DFT code, HSE06 single point with band energies (24 atoms, 3×3×3 k-mesh, bands at 2 k-points): 94 s on 16 vCPUs (Intel Xeon).", "Our DFT code, r²SCAN single point with band energies (24 atoms, 54 k-points, bands at 4 k-points): 15 s on 4 vCPUs (Intel Xeon).", "Our DFT code, r²SCAN DFPT Γ-point phonons, permittivity and Born charges with their ground state (24 atoms, 32 k-points, further k-points of its own for the field's response): 1.8 min on 16 vCPUs (Intel Xeon).", "pydefect, finite-size charge corrections, 14 runs: 2 to 5 s each on 4 vCPUs (AMD EPYC), summing to 42 s.", "Its runs, timed or not, include those on the perfect crystal, and any on an element, but not those behind its hull of competing phases."]}}